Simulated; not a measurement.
{"property": "capture of carriers at a defect's level", "host": "silicon", "formula": "Si", "space_group": "Fd-3m", "defect": "C on a site of Si next to an interstitial F", "symbol": "C_Si–F_i", "level": "(+1/0)", "series": ["Capture at the levels of C_Si–F_i in silicon", "Capture at the (+1/0) level of C_Si in silicon, alone and with a neighbouring defect", "Capture at the (+1/0) level of F_i in silicon, alone and with a neighbouring defect"], "method": "Every value is calculated by DFT, and not measured, in our plane-wave PAW DFT code. Each is under its method's name: the screened hybrid HSE06; DD-r²SCAN, which is r²SCAN with a share of 1/ε∞ = 0.089 of unscreened exact exchange; the middle-range hybrid HISS; or plain r²SCAN, whose gap is too narrow. The cell has 216 sites, on r²SCAN's lattice, with a shifted 2×2×2 k-mesh and smooth cutoffs centred on 510 eV (HSE06 and HISS) and 570 eV (DD-r²SCAN and r²SCAN). Each charge's start came from a search of many sites, shapes and spins in r²SCAN and HSE06, on an earlier build. HSE06 relaxed those starts. To find two states that a downhill path joins, one charge's structure is then given the other charge and relaxed. Each method relaxed both states at those spins, and followed each along the line through the minima, with closed shells kept unpolarised. Lower electronic states were searched for at both minima's structures, and not at the other points. The points take a looser SCF tolerance than the default, which moved a test's energy by under 0.2 meV. Where the carrier leaves its orbital on the defect, the difference of the two curves is extended as a straight line. Levels have Kumagai and Oba's correction (Phys. Rev. B 89, 195205), and count from that method's own band edges. Cross-sections follow Alkauskas, Yan and Van de Walle (Phys. Rev. B 90, 075202), on each method's anharmonic curves. All take HSE06's electron–phonon coupling with the bands within 26 meV of the edge, uncorrected for the cell's charge, and a point charge's Sommerfeld factor at HSE06's harmonic mean mass. That analysis is by our own code. There is no spin–orbit coupling, dispersion term, vibrational entropy or narrowing of the gap by vibrations.", "lab_check": {"result": "This kind missed most of the marks that were set before it was compared with measurements. Only its levels passed. The figures are HSE06's, mostly for Si, Ge and GaN, and no gate oxide or silicon nitride was checked.", "levels": "Passed in HSE06 and DD-r²SCAN, and missed in the other two. 55 of 57 were found, and missed by 0.13 eV on average (10% of the gap), and by up to 0.67. DD-r²SCAN's missed by 0.13, HISS's by 0.18 and r²SCAN's by 0.28. Differences within a host missed by 0.14 eV, which is 90% of their mean size, though those over 0.2 eV had the right sign in 93% of pairs. The only three in oxides (Ga₂O₃ and ZnO) were all about 0.4 eV too shallow (34 to 71% of their depth). HSE06's gaps of GaN and AlN are 8% too narrow, and the other hybrids' 5 to 16% too wide. Oxides' gaps may be further off.", "relaxation_energies": "Missed. 20 were too large by 0.17 eV on average (53% of the measured mean), as an offset and not a factor, and the other hybrids' were larger still. In GaN about 0.07 eV of that comes from how the measured ones are defined. Changes within a host were good to 28%, and those over 0.1 eV had the right sign in 96% of pairs. Ten phonon energies were 37% too low, largely as they leave out the ions beyond the cell.", "light": "Missed. All 16 energies were too low, by 0.45 eV on average (17%; DD-r²SCAN's missed by 12% and HISS's by 11%) and by up to 1.3 in ZnO, though changes over 0.2 eV within a host all had the right sign. Ten widths in GaN were within 11% on average, but their order was unreliable.", "cross_sections": "Missed badly. 30 of 44 got a value. The 16 that release under three times their relaxation energy were off by a median factor of 10, and by up to 10⁵. The other 14 were off by a median factor of about 6,000, and by up to 10¹⁰ or more, nearly all too low, as were all 7 at attractive centres.", "barriers": "Missed. The cross-sections' own had a value for only 11, which missed by 0.02 eV on average, or as much as their size. Of the 16 classical barriers on the curves, 8 were under 0.1 eV, and the rest were 0.12 to 2.3 eV. So a high barrier or a small cross-section here doesn't show that the real capture is slow."}, "known_error": "A random sample, of 69 levels of 25 defects, was repeated in HSE06 in a cell about twice as large, at one k-point. In gaps over 2 eV the levels moved by 0.3% of the gap on average, the relaxation energies by 1.5% of their mean and the barriers by 5% of theirs. In narrower gaps those were 1.3%, 7% and 27%, the last mostly in a few cases. Cross-sections typically moved under twofold, but at worst by over 10⁵ (in Ge). By the later, fuller set of those repeats, about one in nine distances between the minima, and one in seven Huang–Rhys factors, moved by 10% or more. Searching 26 crossings in all coordinates changed their barriers by about 20% of their mean, and lowered 5 by over 0.1 eV. In a small cell, VASP's HSE06 repeated 172 sums of the two relaxation energies to 0.3% of their mean in the wider gaps, and to 0.5% in the narrower. In one more it ended in another electronic state, and was 55% higher. A barrier that rests on an extended curve is rough. Searching 61 defects again, with three times the random moves, found a lower state at 7 of their 183 stable charges (4%).", "definitions": "Q is the mass-weighted distance along the straight line from the higher charge's minimum (x = 0) to the lower's (x = 1). A charge's relaxation energy is its energy at the other's structure above its own minimum. Its phonon energy is from the cell's curvature along Q about that minimum, and its Huang–Rhys factor counts the phonons in its relaxation. A barrier on the curves is the least classical energy at which the two states meet, with the carrier at its band's edge. Tunnelling or a crossing off the line can make a real activation energy far lower, and a repulsive centre's field adds to it. Marcus's is (released − λ)²/4λ, for the mean relaxation energy λ, where the two are within twofold. A capture is inverted if it releases more than the final charge's relaxation energy. Light's energies are vertical ones, between the level and that band's edge. They're given where they lie in the gap and both charges keep the carrier on the defect, and don't show that it glows. A width is at half height, for a Gaussian. It takes one vibration along the line for all those in the cell, and so is narrower than they would give wherever soft and stiff ones both take part. A cross-section is for direct capture by many phonons alone, into one final structure, and is the coefficient over √(3kT/m), with the density-of-states mass. It leaves out capture through excited or hydrogen-like states, other vibrations, Auger capture and light, so a real one can be far larger. The carrier is taken to be in its band, though many oxides trap holes by themselves. A host's atom between the sites, with an empty site beside it, has sometimes just swung aside by about 1 Å, with its bonds whole. A small v is a vacancy.", "notes_with_values_in_HSE06_unless_they_name_another_method": ["Some of these results are doubtful; see the notes after them."], "band_gap_eV": {"HSE06": 1.14, "DD-r²SCAN": 1.15, "HISS": 1.42, "r²SCAN": 0.77}, "level_above_valence_band_eV": {"HSE06": 1.01, "DD-r²SCAN": 0.94, "HISS": 1.29, "r²SCAN": 0.68}, "distance_between_the_minima_u½Å": {"HSE06": 1.36, "DD-r²SCAN": 1.42, "HISS": 1.4, "r²SCAN": 1.23}, "longest_move_of_an_atom_Å": {"HSE06": 0.18, "DD-r²SCAN": 0.19, "HISS": 0.19, "r²SCAN": 0.16}, "states": [{"charge": 1, "net_spin_μB": 0, "structure_in_HSE06": "One F lies between the sites, with 2 Si at 1.73 to 1.79 Å. One C lies on a 4-fold site of Si, with 4 Si at 1.92 to 2.03 Å. Those two atoms are 2.76 Å apart. Of the host's other atoms, these have drawn apart: Si–Si from 2.36 to 3.49 Å.", "relaxation_energy_eV": {"HSE06": 0.21, "DD-r²SCAN": 0.24, "HISS": 0.26, "r²SCAN": 0.17}, "phonon_energy_meV": {"HSE06": 33, "DD-r²SCAN": 34, "HISS": 36, "r²SCAN": 32}, "Huang_Rhys_factor": {"HSE06": 6.4, "DD-r²SCAN": 7.1, "HISS": 7.3, "r²SCAN": 5.3}}, {"charge": 0, "net_spin_μB": 1, "structure_in_HSE06": "One F lies between the sites, with 2 Si at 1.73 to 1.86 Å. One C lies on a 4-fold site of Si, with 4 Si at 1.95 to 2.00 Å. Those two atoms are 2.75 Å apart. Of the host's other atoms, these have drawn apart: Si–Si from 2.36 to 3.56 Å.", "relaxation_is_a_rough_one_from_an_extended_curve_in": "HSE06, DD-r²SCAN, HISS and r²SCAN", "relaxation_energy_eV": {"HSE06": 0.1, "DD-r²SCAN": 0.12, "HISS": 0.11, "r²SCAN": 0.07}, "phonon_energy_meV": {"HSE06": 22, "DD-r²SCAN": 24, "HISS": 24, "r²SCAN": 21}, "Huang_Rhys_factor": {"HSE06": 4.3, "DD-r²SCAN": 5.0, "HISS": 4.7, "r²SCAN": 3.2}}], "electron_capture": {"reaction": "C_Si–F_i(+1) + e⁻ → C_Si–F_i(0)", "centre": "attractive", "energy_released_eV": {"HSE06": 0.13, "DD-r²SCAN": 0.21, "HISS": 0.13, "r²SCAN": 0.09}, "barrier_rests_on_an_extended_curve_in": "HSE06, DD-r²SCAN, HISS and r²SCAN", "barrier_on_the_curves_eV": {"HSE06": 0.0, "DD-r²SCAN": 0.03, "HISS": 0.0, "r²SCAN": 0.0}, "absorbed_light_that_frees_the_carrier_eV": {"HSE06": 0.34, "DD-r²SCAN": 0.45, "HISS": 0.39, "r²SCAN": 0.26}, "no_cross_section": "No usable electron–phonon coupling was obtained."}, "hole_capture": {"reaction": "C_Si–F_i(0) + h⁺ → C_Si–F_i(+1)", "centre": "neutral", "energy_released_eV": {"HSE06": 1.01, "DD-r²SCAN": 0.94, "HISS": 1.29, "r²SCAN": 0.68}, "barrier_rests_on_an_extended_curve_in": "HSE06, DD-r²SCAN and r²SCAN", "barrier_on_the_curves_eV": {"HSE06": 0.56, "DD-r²SCAN": 0.44, "HISS": 1.11, "r²SCAN": 0.24}, "emitted_light_eV": {"HSE06": 0.8, "DD-r²SCAN": 0.7, "HISS": 1.03, "r²SCAN": 0.51}, "its_width_at_0_K_eV": {"HSE06": 0.21, "DD-r²SCAN": 0.22, "HISS": 0.24, "r²SCAN": 0.2}, "no_cross_section": "No usable electron–phonon coupling was obtained."}, "agreement_between_methods": {"the_level_lies": {"in the gap's upper half": "HSE06, DD-r²SCAN, HISS and r²SCAN"}, "the_lower_barrier_on_the_curves_is": {"the electron's": "HSE06, DD-r²SCAN, HISS and r²SCAN"}, "the_electron's_capture_is": {"inverted": "HSE06, DD-r²SCAN, HISS and r²SCAN"}, "the_hole's_capture_is": {"inverted": "HSE06, DD-r²SCAN, HISS and r²SCAN"}, "range_of_λ_among_the_hybrids_as_percent_of_its_mean": 19}, "atoms_in_HSE06": {"orbital_that_takes_the_carrier": "By Löwdin's projections at x = 0.5 and one k-point, which can make like atoms differ, it has 22% on Si1 (mostly p), and 17% on the half of the atoms that is furthest from the defect.", "bonds_and_near_distances_that_change_most_Å_from_+1_to_0": ["Si1–F1 1.731 → 1.862", "Si2–F1 1.791 → 1.729", "Si5–C1 2.031 → 1.997", "Si4–C1 2.031 → 1.997", "Si1–C1 1.925 → 1.950", "Si3–Si8 2.375 → 2.391"], "columns": "atom | place at x = 0, in Å from the defect's middle | move to x = 1, in Å | moments at x = 0 and 1, in μB", "nearest_atoms": ["C1 | 0.15 0.97 0.97 | 0.06 0.01 0.01 | 0.00 0.04", "F1 | -0.15 -0.97 -0.97 | -0.02 0.03 0.03 | 0.00 0.01", "Si1 | -1.20 0.00 0.00 | -0.09 0.11 0.11 | 0.00 0.21", "Si2 | 0.53 -2.14 -2.14 | -0.05 0.07 0.07 | 0.00 0.01", "Si3 | -0.99 2.13 2.13 | 0.00 -0.03 -0.03 | 0.00 0.05", "Si4 | 1.34 -0.26 2.06 | 0.03 0.02 -0.01 | 0.00 0.02", "Si5 | 1.34 2.06 -0.26 | 0.03 -0.01 0.02 | 0.00 0.02", "Si6 | 1.68 -3.31 -0.49 | -0.01 0.02 0.00 | 0.00 0.00", "Si7 | 1.67 -0.49 -3.31 | -0.01 0.00 0.01 | 0.00 0.00", "Si8 | 0.22 3.58 3.58 | 0.00 -0.01 -0.01 | 0.00 0.02"]}, "curves_in_HSE06": {"columns": "x | Q in u½Å | the cell's energy in eV above its own minimum, of C_Si–F_i(+1) | of C_Si–F_i(0). Brackets mark a point that the curve leaves out, as one charge's electrons are changing their state there or before it, and a dash one that wasn't obtained.", "points": ["-2.58 | -3.50 | 2.660 | –", "-2.02 | -2.75 | 1.450 | –", "-1.43 | -1.95 | 0.646 | –", "-0.78 | -1.06 | 0.168 | (0.280)", "0.00 | 0.00 | 0.000 | (0.084)", "0.25 | 0.34 | 0.015 | 0.051", "0.50 | 0.68 | 0.057 | 0.024", "0.75 | 1.02 | 0.124 | 0.006", "1.00 | 1.36 | 0.213 | 0.000", "2.18 | 2.97 | 0.887 | 0.183", "3.09 | 4.20 | (1.644) | 0.635", "3.99 | 5.42 | (2.621) | 1.429", "4.88 | 6.64 | (3.901) | 2.638"]}, "host_crystal": {"primitive_cell_Å": ["0.0000 2.7221 -2.7221", "-2.7221 -2.7221 0.0000", "0.0000 2.7221 2.7221"], "supercell_matrix": [[-3, -6, -3], [-3, 0, 3], [-3, 0, -3]], "nearest_image_Å": 16.3, "means_over_directions_in_HSE06": {"optical_permittivity": 11.22, "static_permittivity": 11.2}, "masses_of_one_band_and_valley_in_HSE06": {"electron": {"density_of_states": 0.32, "harmonic_mean": 0.26}, "hole": {"density_of_states": 0.57, "harmonic_mean": 0.22}}}, "notes_on_the_results": {"notes_with_values_in_HSE06_unless_they_name_another_method": ["C_Si–F_i(0) is never the lowest charge (a negative U), by at least 0.15 eV: +1 and -1 are equal at 0.87 eV from the valence band's edge."]}, "run_times": ["HSE06 relaxation and search for lower electronic states in our DFT code, 3 runs (217 atoms): 43 to 64 s each on one H100.", "HSE06 in our DFT code: both charges' relaxations, the points of both curves, and the searches for lower electronic states (217 atoms): 514 s on one H100.", "HSE06 relaxation of the perfect supercell, and band edges in the primitive cell, in our DFT code (216 atoms): 22 s on one H200.", "HSE06 electron–phonon couplings with the band edges in our DFT code (217 atoms): 225 s on one H100.", "DD-r²SCAN in our DFT code: both charges' relaxations, the points of both curves, and the searches for lower electronic states (217 atoms): 983 s on one H100.", "DD-r²SCAN relaxation of the perfect supercell, and band edges in the primitive cell, in our DFT code (216 atoms): 26 s on one H200.", "HISS in our DFT code: both charges' relaxations, the points of both curves, and the searches for lower electronic states (217 atoms): 591 s on one H100.", "HISS relaxation of the perfect supercell, and band edges in the primitive cell, in our DFT code (216 atoms): 36 s on one H200.", "r²SCAN in our DFT code: both charges' relaxations, the points of both curves, and the searches for lower electronic states (217 atoms): 4,720 s on 32 vCPUs (AMD EPYC 9755).", "r²SCAN relaxation of the perfect supercell, and band edges in the primitive cell, in our DFT code (216 atoms): 57 s on 32 vCPUs (AMD EPYC)."]}